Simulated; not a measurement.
{"formula": "MoCoP", "space_group": "P2_1/m", "property": "orbital make-up of the electronic states", "method": {"name": "r²SCAN, with Löwdin's projections of the states", "program": "our DFT code", "known_error": "In our tests on 61 crystals, our DFT code and VASP agreed within 0.05 eV on a centre and 1 point on a share nine times in ten, but another choice of orbitals often changes a share by 10 to 60% of itself, and typically moves a centre by 0.1 eV, or by 0.3 for an early metal's d and 0.7 for a metal's p."}, "notes": ["Our DFT code projects the states on free atoms' orbitals, made orthogonal by Löwdin's method, and our own script averages over energy, so counts and shares are approximate.", "A shell's centre is the mean energy of the middle 80% of its filled states, over all its element's atoms, and its marks are the means around their 10% and 90% points. Its count includes its share of the bonds, so a formally empty shell has one too.", "Energies are from the Fermi level, and states are counted down to −12 eV, or −17 for Mo 4d and P 3p. A shell may have gaps between its marks, so its centre is a mean and needn't be a level. Weight in a distant band can pull a mark far out, and the centre too.", "Densities of states are of both spins, and are converged to about 5%, except beside narrow peaks and in dips. Those at the Fermi level are averaged over about 0.1 eV, so beside a steep edge they take in its tail.", "The rest of the states lies in shells that aren't named, such as most elements' outer s, or in no orbital, as between the atoms. Most metals' empty p shells aren't projected on, so their neighbours' counts and shares take in part of that weight.", "The remaining notes are on the crystal's structure and ground state.", "r²SCAN puts the magnetic metals Cr, Fe and Co too low in energy beside many of their compounds, so one that has been made can seem unstable, most of all where that element is among its competing phases."], "caution": "The crystal's structure or ground state is in some doubt; see the notes after the results.", "values": {"filled_shells": {"Mo 4d": {"electrons_per_atom": 5.5, "centre_eV": -3.13, "lower_mark_eV": -7.5, "upper_mark_eV": -0.5}, "Co 3d": {"electrons_per_atom": 7.9, "centre_eV": -2.38, "lower_mark_eV": -4.9, "upper_mark_eV": -0.8}, "P 3p": {"electrons_per_atom": 3.5, "centre_eV": -5.81, "lower_mark_eV": -7.7, "upper_mark_eV": -3.1}}, "states_at_the_fermi_level_per_eV_per_atom": 0.39, "mean_states_per_eV_per_atom_in_ranges_from_the_fermi_level": {"−1.5 to 0 eV": 0.86, "−0.3 to 0 eV": 0.68, "0 to 0.3 eV": 0.52, "0 to 1.5 eV": 0.66}, "shares_at_the_fermi_level_percent": {"Mo 4d": 49, "Co 3d": 42, "P 3p": 4, "the rest": 5}, "states_at_the_fermi_level_per_eV_per_atom_of_its_element": {"Mo 4d": 0.57, "Co 3d": 0.5, "P 3p": 0.051}}, "structure": {"cell": {"a": 5.8, "b": 3.732, "c": 9.95, "beta": 90.21}, "sites": [["Mo", "2e", 0.0292, 0.25, 0.2151], ["Mo", "2e", 0.5348, 0.25, 0.1178], ["Mo", "2e", 0.6453, 0.25, 0.4155], ["Co", "2e", 0.0162, 0.25, 0.5862], ["Co", "2e", 0.1387, 0.25, 0.9578], ["Co", "2e", 0.6402, 0.25, 0.7095], ["P", "2e", 0.2398, 0.25, 0.4132], ["P", "2e", 0.2717, 0.25, 0.7489], ["P", "2e", 0.7635, 0.25, 0.9201]], "relaxed_in": "r²SCAN", "starting_structure": "a calculated one from the Alexandria database"}, "ground_state": {"method": "r²SCAN", "program": "our DFT code", "energy_above_hull_meV_per_atom": 13, "magnetic_order": "ferromagnetic", "kind_of_order_is_decided_in_this_method": false}, "notes_on_the_results": {"notes": ["Within 1.5 eV of the Fermi level the density of states, per eV and atom and averaged over about 0.1 eV, is highest (1.15) at −1.45 eV. Within 1.5 eV of the Fermi level it is lowest (0.39) at the Fermi level.", "The remaining notes are on the crystal's structure and ground state.", "The crystal lies 13 meV per atom above another structure of this formula, one from the Materials Project in space group Pnma.", "The magnetic order is undecided, since the lowest states are too close to rank with confidence. DFT often gives a metal weak moments that the real one lacks, so this one's may not be real."]}, "run_times": {"this_property": ["Our DFT code, r²SCAN single point with density of states (18 atoms, 240 k-points, 1,512-point k-mesh for the density of states, spin-polarised): 4.0 min on 16 vCPUs (Intel Xeon)."]}}